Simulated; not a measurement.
{"series": "Knocking Hf, kicked with all its shared ligands, off bare amorphous HfO₂, along the normal, after a modification (6 in the cell, or 5.0 per nm²)", "what_changes": "the modifier, and with it the site", "about": "These values are gathered from the members' own records, and the series may have further members that aren't given here. A pair of members is compared in the methods that have both. The methods disagree on it if two put it in opposite orders, each by more than any stated margin, and it's otherwise too close to tell if one is within that margin. Signs are counted likewise. A percentage is null where the mean size is within the margin. Agreement between methods doesn't show that they're right.", "quantities": [{"quantity": "the least kick that takes it off, in eV", "methods_and_checks": ["Molecular dynamics in r²SCAN in VASP, on few k-points, with each threshold found to within 3%. Where surfaces are compared, each has one site, chosen for its few bonds to the host, and beside a foreign atom if any is. It needn't be the easiest site. A group's atoms all get the same velocity, and the threshold for a recoil of just one of them could be quite different. A sample was searched again in other functionals. Three thresholds in r²SCAN were checked against electron-beam damage. A threshold's largest part is the energy to free an atom, which was checked by 24 elements' cohesive energies, without zero-point or spin–orbit terms. In r²SCAN those are a mean of 0.36 eV (6%) off, and the differences between elements 0.51 eV (25%), of which 94% have the right sign. The three thresholds meet the marks that were set beforehand, and those differences miss theirs, of 20%. Neither check has a surface of this sort, so it's unchecked."], "members": [{"member": "O replaced by 2 Br: HfBr₃ from atom 79, with 6 bonds to Hf and O", "note": "Its own record lists doubts.", "r²SCAN": 23.0}, {"member": "O replaced by 2 Cl: HfCl₄ from atom 79, with 3 bonds to Cl, Hf and O", "note": "Its own record lists doubts.", "r²SCAN": 2.49}, {"member": "O replaced by 2 F: HfF₅ from atom 78, with 5 bonds to F and Hf", "note": "The search was stopped unfinished, for want of computing time. A kick of 7.104 eV took the Hf off, as HfF₄. The threshold may be lower. Its own record lists doubts."}, {"member": "added HCl: HfCl₃ from atom 63, with 5 bonds to Hf and O", "note": "HfCl₃(OH) leaves. After a weaker kick it comes back while moving fast sideways, and might then bounce off. Its own record lists doubts.", "r²SCAN": 11.5}, {"member": "added HF: HfF₃ from atom 84, with 6 bonds to Hf and O", "note": "HfF₃(OH) leaves. Its own record lists doubts.", "r²SCAN": 14.4}]}, {"quantity": "the frozen removal energy, in eV", "methods_and_checks": ["In VASP, on few k-points. The energy to take the kicked atoms far away with every atom frozen, theirs and the slab's, as single points on the r²SCAN structure. The slab and the free atoms are each neutral, and each the lowest that a few starting spins led to. The other methods start from r²SCAN's electronic states, and only rVV10 has long-range dispersion. Nothing relaxes, so it's more than a desorption energy. It can't be measured."], "members": [{"member": "O replaced by 2 Br: HfBr₃ from atom 79, with 6 bonds to Hf and O", "note": "Its own record lists doubts.", "r²SCAN": 14.2, "r²SCAN+rVV10": 15.04, "PBEsol": 13.87, "RPBE": 11.14, "HSE06": 14.06}, {"member": "O replaced by 2 Cl: HfCl₄ from atom 79, with 3 bonds to Cl, Hf and O", "note": "Its own record lists doubts.", "r²SCAN": 3.89, "r²SCAN+rVV10": 4.47, "PBEsol": 3.71, "RPBE": 2.38, "HSE06": 3.54}, {"member": "O replaced by 2 F: HfF₅ from atom 78, with 5 bonds to F and Hf", "note": "Its own record lists doubts.", "r²SCAN": 13.01, "r²SCAN+rVV10": 13.48, "PBEsol": 12.07, "RPBE": 10.28, "HSE06": 13.06}, {"member": "added HCl: HfCl₃ from atom 63, with 5 bonds to Hf and O", "note": "Its own record lists doubts.", "r²SCAN": 12.99, "r²SCAN+rVV10": 13.58, "PBEsol": 12.81, "RPBE": 10.63, "HSE06": 12.64}, {"member": "added HF: HfF₃ from atom 84, with 6 bonds to Hf and O", "note": "Its own record lists doubts.", "r²SCAN": 12.16, "r²SCAN+rVV10": 12.7, "PBEsol": 11.63, "RPBE": 9.14, "HSE06": 11.94}], "agreement": {"margin": 0.1, "all methods": {"on_each_member's_sign": {"agree": 5, "disagree": 0}, "on_each_pair's_order": {"agree": 9, "disagree": 1}}, "r²SCAN+rVV10 against r²SCAN": {"on_each_member's_sign": {"agree": 5, "disagree": 0}, "on_each_pair's_order": {"agree": 9, "disagree": 0, "too_close_to_tell": 1}, "mean_difference": 0.604, "mean_absolute_difference_as_percent_of_the_mean_size": 5.4, "mean_absolute_difference_in_changes_between_members_as_percent_of_their_mean_size": 3.7}, "PBEsol against r²SCAN": {"on_each_member's_sign": {"agree": 5, "disagree": 0}, "on_each_pair's_order": {"agree": 9, "disagree": 0, "too_close_to_tell": 1}, "mean_difference": -0.432, "mean_absolute_difference_as_percent_of_the_mean_size": 3.8, "mean_absolute_difference_in_changes_between_members_as_percent_of_their_mean_size": 8.7}, "RPBE against r²SCAN": {"on_each_member's_sign": {"agree": 5, "disagree": 0}, "on_each_pair's_order": {"agree": 9, "disagree": 0, "too_close_to_tell": 1}, "mean_difference": -2.54, "mean_absolute_difference_as_percent_of_the_mean_size": 22.5, "mean_absolute_difference_in_changes_between_members_as_percent_of_their_mean_size": 17.5}, "HSE06 against r²SCAN": {"on_each_member's_sign": {"agree": 5, "disagree": 0}, "on_each_pair's_order": {"agree": 9, "disagree": 0, "too_close_to_tell": 1}, "mean_difference": -0.202, "mean_absolute_difference_as_percent_of_the_mean_size": 2.0, "mean_absolute_difference_in_changes_between_members_as_percent_of_their_mean_size": 4.7}}}]}